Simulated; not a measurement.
{"title": "A matched pair for the selective deposition of Al₂O₃: AlEt₃, with BuSH as the inhibitor, on Ru(0001) and on SiO₂", "precursor": "AlEt₃ [triethylaluminium]", "inhibitor": "BuSH [butanethiol]", "co-reactant": "H₂O [water]", "series": ["Selective deposition: AlEt₃ [triethylaluminium], after BuSH [butanethiol], on two surfaces. The first is each member in turn, and the second is amorphous SiO₂ with 4.1 OH per nm²", "Selective deposition: each precursor, after BuSH [butanethiol], on two surfaces. The first is bare Ru(0001), and the second is amorphous SiO₂ with 4.1 OH per nm²"], "method": "Plane-wave PAW DFT, on periodic slabs. Learned potentials quenched any glass and proposed the poses and paths, and r²SCAN+rVV10 refined the lowest, so it gives the structures, bond lengths and charges. The other functionals' energies are single points on those structures, with hybrids only where the slab has a gap. A lower pose or path may exist, and only a few sorts of first reaction were searched. On a layer those were up to three sorts at what is left of the surface, and one attack on the inhibitor.", "known_errors": "Such calculations failed our test of whether they predict a measured selectivity. A kinetic rule, which we fixed beforehand, turned their energies into a call of growth on one surface, on the other, or with no selectivity. It was right for 22 of 50 published cases (44%), where always saying “no selectivity” is right for 25. Of the 25 selective cases it got 6 and had 3 backwards, and it called 9 of the other 25 selective. Where all the functionals agreed it was right for 19 of 38. On 24 further cases it got 11, as does that same guess. This tests the slabs, the energies and that rule together, and says nothing of any one energy's accuracy. The simpler comparisons of rates that are given here weren't tested themselves, and neither they nor the methods' agreement should be read as a forecast of whether or where a film grows. Each surface is one small, ideal patch, which is taken to stay as it is. A rate is that of the most reactive site that was found, however scarce, so a face with few such sites can seem as reactive as one with many. Steps, grain boundaries, dirt, later reactions, the precursor's decomposition in the gas and the growth of nuclei are left out, so a ratio of first steps' rates isn't a film's selectivity. This method's transition states missed our check against measurements: r²SCAN+rVV10 put 18 of 19, mostly of small molecules on silicon and metals, lower against the gas than experiments do, and was off by 0.38 eV on average (76% of their mean size, or 3.7 decades in a rate at 250 °C), and rev-vdW-DF2 by 0.30 eV (59%). A second check judged r²SCAN+rVV10's mean errors by pass marks that we fixed beforehand. Its measurements are mostly of small molecules, and its desorptions mostly of weakly bound ones, near 200 K. The 55 free-energy barriers to desorption from metals were 22% off, mostly too high, which passes, but is no better than guessing one value for all (rev-vdW-DF2 was 30% off, mostly too low, and misses). Without Au and Ag r²SCAN+rVV10's error is 32%, which would miss. The 31 on bare oxides and graphite were 18% off, which passes (rev-vdW-DF2 was 29% off, and misses). The 20 prefactors of desorption were 1.5 decades off, mostly too high, which only just passes, but is no better than guessing one value for all. The 16 free-energy barriers to a first reaction on metals were 26% off, mostly too low, which misses (rev-vdW-DF2 was 26% off, mostly too low, and misses). The 14 free-energy barriers to a layer's decomposition on metals were 51% off, mostly too high, which misses, and is no better than guessing one value for all (rev-vdW-DF2 was 50% off, and misses). The worst was four times too high, in a perfect layer that left its fragments no free site, and 3 more layers gave no value. The 10 chances that a precursor reacts at a collision were 4.2 decades off, too high in 8, which misses, and is no better than guessing one value for all (rev-vdW-DF2 was 4.0 decades off, too high in 8, and misses). About half of those references are our estimates from the dose that saturates a face, whereas the calculation is for its best site. The 12 chances that H₂ or CH₄ reacts at a collision with a metal were 1.6 decades off, too high in 12, which passes (rev-vdW-DF2 was 1.0 decades off, too high in 10, and passes). The 43 full layers' densities were 27% off, which misses. On metals the outcome was right for 42 of 43 molecules that react on heating, and 18 of 27 that leave whole, which misses. Another 5 of its slowest cases hadn't ended. No rate was checked for a precursor of Mo, Ru or Hf, on a native oxide, or for any precursor on a layer. The SiO₂ slab isn't in its lowest form. The values here count from the slab as it was prepared, unless they say otherwise.", "definitions": "Energies are electronic ones, in eV, with no zero-point term. A binding energy, a top and a reaction energy count from the surface and the molecule apart, and are negative where they lie lower. A reaction's top is its highest saddle, or what stands in for one, and its products may lie higher still. Its barrier is that top above the whole molecule's bound state, as it's given. No barrier was searched between that state and the gas or a path's start, so the desorption barrier is taken as the binding's size. A reaction's values are those of the site where its path was followed, and its product may lie lower at another. A table of the fastest reaction's rates takes each method's own fastest at each temperature. But on a layer each reaction's way in from the gas was followed too, and gives the top where it's the harder step. A layer's loss counts from the intact layer, with any co-reactant apart. It's that of one of the better-held molecules, so a weaker one may go sooner, and the last ones later. A method that has no value for it is given r²SCAN+rVV10's in the fates. Those and the uptakes are a freshly dosed layer's, before any co-reactant. A star marks what is bound to the surface, and ·H a molecule or ligand that has taken up a hydrogen.", "rates": {"about": "Rates are by transition-state theory, from each named method's energies on r²SCAN+rVV10's structures, with a value for each temperature. The spread is the range of the methods' logarithms. rev-vdW-DF2 and optB88-vdW are close kin, so their agreement shows little. Gases are ideal, with their translation, rigid rotation, symmetry number and spin. Calculated vibrations are r²SCAN+rVV10's harmonic ones, of the whole molecule and of the surface's light atoms that it engages. A small imaginary one counts as real, and any under 50 cm⁻¹ is raised to that. Estimated vibrations come from a rule of ours, which turns a gas's rigid motions into soft vibrations and is fitted to calculated ones, so their prefactors are only typical ones. On 919 calculated states, most of them outside that fit, it misses the free energy's thermal part by 12% on average (about 13-fold in a rate at 280 °C), and by far more with bulky ligands, so it's shifted to match a like calculated state where there is one. For a bulky precursor that is bonded or reacting on an insulator's layer, that shift instead comes from fits of ours to how tightly its structure is held, made on about 4,000 calculated states. With each face left out in turn, they miss those states' thermal part by 5% on average (about threefold in a rate at 250 °C). They're less sure in the most crowded states, and at a top that is no saddle. On a conductor's layer the same fits are used, and are less sure, since they were made on insulators. They're corrected there by half of their mean miss on the clean face, for that precursor or else for others. Every site is taken to cover 0.2 nm², to match the calculated one, to ignore its neighbours and to trap each molecule that strikes it while it's empty. Desorption follows from that by detailed balance. “At once” marks a constant over kT/h, about 10¹³ s⁻¹, where this theory fails and no spread is given. A reaction's rate is how fast an unreacted site is converted for good, if that were its only reaction. A product can fall back until its by-product leaves, or until a further step uses it up, which is assumed to take a second. Only the time that a site spends unreacted is counted, so a rate can exceed that step's. A reaction with no barrier, whose product lies below the bound molecule, is taken straight from the gas, with no wait as that molecule, so its rate is an upper limit. A layer's group that leaves as a molecule counts as lost only once it's in the gas. An H atom that splits off an arriving molecule on a metal is assumed not to return. The rate includes the wait for a molecule, so it can't exceed the collisions, and methods that all reach that limit may still differ on the barrier. Tunnelling, other conformers and a weakly bound molecule's free gliding are left out, so the spread isn't the whole error. These are single steps on an ideal face, and not rates of growth.", "celsius": [150, 250, 350], "pressures_Pa": {"precursor": 10, "inhibitor": 100, "co-reactant": 100}}, "surfaces": {"Ru(0001)": {"is": "bare Ru(0001)", "work_function_eV": {"r²SCAN+rVV10": 5.15}}, "SiO₂": {"is": "amorphous SiO₂ with 4.1 OH per nm²", "note": "This is one patch of 1.5 nm² of one glass, whose sites differ from each other and from other patches'. It has strained small rings, and hollows about 5 Å deep.", "slab's_band_edges_from_the_vacuum_eV": {"r²SCAN+rVV10": {"highest_filled": -8.15, "lowest_empty": -1.93}, "HSE06-D3(BJ)": {"highest_filled": -9.09, "lowest_empty": -1.75}}}}, "precursor_on_the_clean_surfaces": {"Ru(0001)": {"whole_molecule": {"held_by": "3 bonds between its Al and the face's Ru and 2 bonds between its C and the face's Ru", "shortest_distances_Å": {"its Al to the face's Ru": 2.51, "its C to the face's Ru": 2.24}, "its_most_stretched_bond": "Al–C, by 19%", "bader_charge_of_the_bound_molecule_e": 0.54, "binding_energy_eV": {"r²SCAN+rVV10": -2.96, "rev-vdW-DF2": -2.44, "optB88-vdW": -2.32, "spread": "0.64 eV (22%)"}, "vibrations": "calculated", "desorption": {"log10_prefactor_per_second_at_250_C": 19.5, "log10_rate_constant_per_second": {"r²SCAN+rVV10": [-15.7, -9.0, -4.4], "rev-vdW-DF2": [-9.5, -4.0, -0.2], "optB88-vdW": [-8.1, -2.8, 0.8], "spread": [7.6, 6.2, 5.2]}}}, "fastest_reaction_by_r²SCAN+rVV10_at_250_C": {"equation": "AlEt₃ → AlEt₂* + Et*", "doubts": ["Some of these results are doubtful; see the notes after them."], "sort": "scission of its Al–Et bond", "bader_charge_of_the_gas's_atoms_at_its_end_e": 0.58, "reaction_energy_eV": {"r²SCAN+rVV10": -3.29, "rev-vdW-DF2": -2.8, "optB88-vdW": -2.54, "spread": "0.75 eV (23%)"}, "vibrations": "calculated", "notes_on_the_results": {"doubts": ["No barrier was found on the path to its product, so its rate is an upper limit.", "In its product's settled form a further bond (Al–C) is 42% longer than in the gas, and so has all but parted.", "Its reaction energy is that of a lower form of the product, to which no way was calculated."]}}, "other_reactions": [{"equation": "AlEt₃ → AlC₄H₉* + C₂H₅* + H*, in which further bonds part too", "doubts": ["Some of these results are doubtful; see the notes after them."], "r²SCAN+rVV10": {"reaction_energy_eV": -3.78}, "notes_on_the_results": {"doubts": ["No path was found.", "Bonds other than its own changed too, and the energies include that.", "On its path the molecule comes near its periodic image, so the values include that contact."]}}]}, "SiO₂": {"cell": "1.45 nm², 101 atoms before the gas, 1×1 k-points and 540 eV", "whole_molecule": {"held_by": "1 bond between its Al and the face's O", "shortest_distances_Å": {"its Al to the face's O": 1.97}, "bader_charge_of_the_bound_molecule_e": 0.06, "binding_energy_eV": {"r²SCAN+rVV10": -1.25, "rev-vdW-DF2": -1.03, "optB88-vdW": -1.23, "HSE06-D3(BJ)": -1.24, "ωB97M-V": -1.19, "spread": "0.22 eV (18%)"}, "vibrations": "calculated", "desorption": {"log10_prefactor_per_second_at_250_C": 19.8, "log10_rate_constant_per_second": {"r²SCAN+rVV10": [6.0, 8.6, 10.4], "rev-vdW-DF2": [8.5, 10.7, 12.1], "optB88-vdW": [6.2, 8.8, 10.6], "HSE06-D3(BJ)": [6.1, 8.7, 10.5], "ωB97M-V": [6.7, 9.2, 10.9], "spread": [2.5, 2.1, 1.7]}}}, "fastest_reaction_by_r²SCAN+rVV10_at_250_C": {"equation": "O–H* + AlEt₃ → O–AlEt₂* + C₂H₆", "sort": "exchange of its Et with the face's O–H", "lengths_at_its_top_Å": {"O–H, parting": 1.13, "Al–C, parting": 2.09, "H–C, forming": 1.54, "Al–O, forming": 2.93}, "reaction_energy_with_the_by_product_in_the_gas_eV": {"r²SCAN+rVV10": -2.68, "rev-vdW-DF2": -2.56, "optB88-vdW": -2.77, "HSE06-D3(BJ)": -2.71, "ωB97M-V": -2.66, "spread": "0.21 eV (8%)"}, "the_same_with_the_product_settled_to_a_lower_form_which_the_rates_do_not_use_eV": {"r²SCAN+rVV10": -2.95, "rev-vdW-DF2": -2.71, "optB88-vdW": -2.92, "HSE06-D3(BJ)": -2.88, "ωB97M-V": -2.91, "spread": "0.24 eV (8%)"}, "desorption_barrier_of_the_by_product_eV": {"r²SCAN+rVV10": 0.27, "rev-vdW-DF2": 0.23, "optB88-vdW": 0.3, "HSE06-D3(BJ)": 0.27, "ωB97M-V": 0.26, "spread": "0.07 eV (26%)"}, "vibrations": "calculated", "log10_prefactor_per_second_at_250_C": 13.3}}}, "inhibitor_on_the_clean_surfaces": {"Ru(0001)": {"whole_molecule": {"held_by": "2 bonds between its S and the face's Ru", "shortest_distances_Å": {"its S to the face's Ru": 2.3}, "bader_charge_of_the_bound_molecule_e": -0.01, "binding_energy_eV": {"r²SCAN+rVV10": -2.08, "rev-vdW-DF2": -1.77, "optB88-vdW": -1.71, "spread": "0.37 eV (18%)"}, "vibrations": "calculated", "desorption": {"log10_prefactor_per_second_at_250_C": 18.3, "log10_rate_constant_per_second": {"r²SCAN+rVV10": [-5.8, -1.2, 1.9], "rev-vdW-DF2": [-2.1, 1.8, 4.5], "optB88-vdW": [-1.4, 2.4, 4.9], "spread": [4.4, 3.6, 3.0]}}}, "fastest_reaction_by_r²SCAN+rVV10_at_250_C": {"equation": "BuSH → SBu* + H*, by S–H scission", "sort": "scission of its S–H bond", "lengths_at_its_top_Å": {"S–H, parting": 1.4}, "bader_charge_of_the_gas's_atoms_at_its_end_e": -0.54, "vibrations": "calculated", "log10_prefactor_per_second_at_250_C": 12.3}, "other_reactions": [{"equation": "BuSH → C₄H₉S* + H*, by C–H scission", "doubts": ["Some of these results are doubtful; see the notes after them."], "notes_on_the_results": {"doubts": ["Its reaction energy is that of a lower form of the product, to which no way was calculated."]}}]}, "SiO₂": {"cell": "1.45 nm², 101 atoms before the gas, 1×1 k-points and 540 eV", "whole_molecule": {"held_by": "2 hydrogen bonds between its S and the face's H", "shortest_distances_Å": {"its S to the face's H": 2.17}, "bader_charge_of_the_bound_molecule_e": 0.09, "binding_energy_eV": {"r²SCAN+rVV10": -0.94, "rev-vdW-DF2": -0.9, "optB88-vdW": -1.14, "HSE06-D3(BJ)": -1.03, "ωB97M-V": -0.94, "spread": "0.24 eV (26%)"}, "vibrations": "calculated", "desorption": {"log10_prefactor_per_second_at_250_C": 17.4, "log10_rate_constant_per_second": {"r²SCAN+rVV10": [7.6, 9.5, 10.8], "rev-vdW-DF2": [8.1, 9.9, 11.1], "optB88-vdW": [5.2, 7.5, 9.1], "HSE06-D3(BJ)": [6.5, 8.6, 10.0], "ωB97M-V": [7.6, 9.5, 10.8], "spread": [2.9, 2.4, 2.0]}}}, "fastest_reaction_by_r²SCAN+rVV10_at_250_C": {"equation": "OH* + BuSH → SBu* + H₂O", "sort": "condensation of its S–H with the face's O–H group", "lengths_at_its_top_Å": {"S–H, parting": 1.68, "Si–O, parting": 1.74, "H–O, forming": 1.16, "Si–S, forming": 2.47}, "desorption_barrier_of_the_by_product_eV": {"r²SCAN+rVV10": 0.2, "rev-vdW-DF2": 0.06, "optB88-vdW": 0.13, "HSE06-D3(BJ)": 0.06, "ωB97M-V": 0.17, "spread": "0.14 eV (70%)"}, "vibrations": "calculated", "log10_prefactor_per_second_at_250_C": 11.9}, "other_reactions": [{"equation": "BuSH → SBu* + H*, by S–H scission, opening one of the face's Si–O bonds", "notes_on_the_results": {"doubts": ["At 250 °C its product mostly falls back.", "A path with a saddle 0.12 eV lower was passed over, for its poorer product or its other stages."]}}]}}, "inhibitor_layers": {"Ru(0001)": {"form": "a layer of C₄H₉S from BuSH, held by S–Ru bonds (BuSH → C₄H₉S* + ½ H₂)", "molecules_in_the_cell": 9, "molecules_per_nm2": 5.7, "height_Å": 7.7, "bonds_to_the_face": {"S–Ru": {"for_each_molecule": 2.8, "mean_Å": 2.37}}, "share_of_the_face_hidden_from_above": 0.99, "widest_opening_from_above_Å": 0.2, "widest_opening_with_one_missing_Å": 2.3, "energy_of_adding_the_first_eV": {"r²SCAN+rVV10": -2.93, "rev-vdW-DF2": -2.64, "optB88-vdW": -2.6, "spread": "0.33 eV (11%)"}, "loss_by_heat": {"equation": "C₄H₉S* → C₄H₉* + S*", "doubts": ["Some of these results are doubtful; see the notes after them."], "reaction_energy_eV": {"r²SCAN+rVV10": 0.16, "rev-vdW-DF2": 0.11, "optB88-vdW": 0.09, "spread": "0.07 eV (44%)"}, "vibrations": "calculated and estimated", "log10_rate_of_crossing_its_top_per_molecule_per_second": {"r²SCAN+rVV10": [4.7, 6.3, 7.4], "rev-vdW-DF2": [5.4, 6.8, 7.8], "optB88-vdW": [5.0, 6.5, 7.6], "spread": [0.7, 0.5, 0.4]}, "notes_on_the_results": {"doubts": ["By r²SCAN+rVV10 at 250 °C its product mostly falls back, so its rate of crossing is an upper limit on its decomposing by this path.", "In C₄H₉S* → C₄H₉* + S* nothing was followed to the gas. Its products were reached by no joined path, and may still lie far above their lowest places. So the molecule may decompose nearly as fast as it crosses that top.", "Its reaction energy is that of a lower form of the product, to which no way was calculated.", "The layer is crowded, in that its weakest molecule gains 1.0 eV less than a lone one in r²SCAN+rVV10. Any one molecule's loss can relieve that, so a fast loss may only thin the layer.", "Some states of C₄H₉S* → C₄H₈ + SH* were found at another of the layer's molecules than its first path, so the atoms that are listed for those may be a bystander's."]}}, "loss_by_H₂O": {"equation": "C₄H₉S* + H₂O → BuSH + OH*", "doubts": ["Some of these results are doubtful; see the notes after them."], "note": "In r²SCAN+rVV10 its top is crossed far faster than this, and the rate is set by the escape of what leaves.", "reaction_energy_with_the_by_product_adsorbed_eV": {"r²SCAN+rVV10": 0.85, "rev-vdW-DF2": 0.96, "optB88-vdW": 0.89, "spread": "0.11 eV (13%)"}, "reaction_energy_with_the_by_product_in_the_gas_eV": {"r²SCAN+rVV10": 2.14, "rev-vdW-DF2": 2.06, "optB88-vdW": 2.19, "spread": "0.13 eV (6%)"}, "the_same_with_the_product_settled_to_a_lower_form_which_the_rates_do_not_use_eV": {"r²SCAN+rVV10": 1.51, "rev-vdW-DF2": 1.43, "optB88-vdW": 1.52, "spread": "0.09 eV (6%)"}, "vibrations": "calculated", "notes_on_the_results": {"doubts": ["A stretch of its way has no located saddle, and a higher one may lie there.", "The layer is crowded, in that its weakest molecule gains 1.0 eV less than a lone one in r²SCAN+rVV10. Any one molecule's loss can relieve that, so a fast loss may only thin the layer."]}}}, "SiO₂": {"form": "a layer of C₄H₉S from BuSH, held by S–Si bonds, in place of some of the face's OH (BuSH + OH* → C₄H₉S* + H₂O)", "molecules_in_the_cell": 5, "molecules_per_nm2": 3.4, "height_Å": 3.5, "bonds_to_the_face": {"S–Si": {"for_each_molecule": 1.0, "mean_Å": 2.11}}, "share_of_the_face_hidden_from_above": 0.94, "widest_opening_from_above_Å": 1.6, "widest_opening_with_one_missing_Å": 2.4, "face's_protons_left_in_the_cell": {"O–H": 1}, "energy_of_adding_the_first_eV": {"r²SCAN+rVV10": 0.24, "rev-vdW-DF2": 0.19, "optB88-vdW": 0.06, "HSE06-D3(BJ)": 0.06, "ωB97M-V": 0.2, "spread": "0.18 eV (75%)"}, "notes_on_the_results": {"doubts": ["By r²SCAN+rVV10 this form wouldn't be taken up in 100 s at 100 Pa and then stay for a second, between 100 and 300 °C, so the layer may not form.", "At 200 °C, with the inhibitor at 100 Pa and what it gives off at 0.1 Pa, this layer's free energy is about 1.7 eV a cell above that of the clean face, by r²SCAN+rVV10 and a lone molecule's thermal terms. So it would fill only with more of the inhibitor, or less of that gas."]}}}, "precursor_on_a_full_layer": {"Ru(0001)": {"note": "These take the layer as given, though r²SCAN+rVV10 doesn't show it to stay at 150 or 250 or 350 °C.", "not_searched": ["The clean face's reaction AlEt₃ → AlC₄H₉* + C₂H₅* + H*, in which further bonds part too wasn't searched here."], "whole_molecule": {"held_by": "no bond or hydrogen bond, going by distances", "shortest_distances_Å": {"its Al to an inhibitor's H": 2.36}, "height_of_its_Al_above_the_undisturbed_layer's_highest_heavy_atom_Å": 2.7, "bader_charge_of_the_bound_molecule_e": 0.0, "binding_energy_eV": {"r²SCAN+rVV10": -0.55, "rev-vdW-DF2": -0.48, "optB88-vdW": -0.7, "spread": "0.22 eV (40%)"}, "vibrations": "estimated", "desorption": {"log10_rate_constant_per_second": {"r²SCAN+rVV10": [12.3, "at once", "at once"], "rev-vdW-DF2": ["at once", "at once", "at once"], "optB88-vdW": [10.5, 11.8, 12.7]}}}}, "SiO₂": "It wasn't calculated, since this layer isn't shown to stay at any of these temperatures, by any of the methods."}, "precursor_on_a_layer_with_one_molecule_missing": {"Ru(0001)": {"note": "These take the layer as given, though r²SCAN+rVV10 doesn't show it to stay at 150 or 250 or 350 °C.", "not_searched": ["The clean face's reaction AlEt₃ → AlC₄H₉* + C₂H₅* + H*, in which further bonds part too wasn't searched here."], "whole_molecule": {"held_by": "no bond or hydrogen bond, going by distances", "shortest_distances_Å": {"its Al to an inhibitor's H": 2.32}, "height_of_its_Al_above_the_undisturbed_layer's_highest_heavy_atom_Å": 1.9, "bader_charge_of_the_bound_molecule_e": 0.01, "binding_energy_eV": {"r²SCAN+rVV10": -0.57, "rev-vdW-DF2": -0.45, "optB88-vdW": -0.68, "spread": "0.23 eV (40%)"}, "vibrations": "estimated", "desorption": {"log10_rate_constant_per_second": {"r²SCAN+rVV10": [12.1, "at once", "at once"], "rev-vdW-DF2": ["at once", "at once", "at once"], "optB88-vdW": [10.8, 12.1, 13.0]}}}, "fastest_reaction_by_r²SCAN+rVV10_at_250_C": {"equation": "[C₄H₉S]* + AlEt₃ → Et* + [C₄H₉S]AlEt₂, where the inhibitor's group is in square brackets", "sort": "an attack at the S that anchors the inhibitor, with a ligand going to the face's Ru", "reaction_energy_with_the_by_product_in_the_gas_eV": {"r²SCAN+rVV10": 1.28, "rev-vdW-DF2": 1.25, "optB88-vdW": 1.34, "spread": "0.09 eV (7%)"}, "desorption_barrier_of_the_by_product_eV": {"r²SCAN+rVV10": 0.88, "rev-vdW-DF2": 0.51, "optB88-vdW": 0.87, "spread": "0.37 eV (42%)"}, "vibrations": "estimated", "notes_on_the_results": {"doubts": ["Its energy rises all the way to its products, with no transition state."]}}}, "SiO₂": "It wasn't calculated, since this layer isn't shown to stay at any of these temperatures, by any of the methods."}, "comparison": {"about": "These are calculated steps on ideal slabs, and no forecast of whether or where a film grows, even where the methods agree. A rule that we built on such steps called 22 of 50 published cases of selective deposition rightly (44%), where always saying “no selectivity” gets 25. What follows comes from the same states as the rates above. The precursor's uptake is how often an empty site gains it for at least a second. Where the bound molecule stays that long, every collision is assumed to count, less any that a calculated saddle before that state turns back. Otherwise it's the collisions times the chance of its likeliest reaction that leaves its central atom there. It has a range where a product can fall back or carry that atom off, or where the whole molecule, if it ignored its neighbours, would fill most sites but leaves within a second, as the further step that uses that state up takes a second or no time. Where r²SCAN+rVV10 has a by-product leave within that second, its calculated exit is the further step, and gives no range. By our own criterion the inhibitor stays where a lone molecule takes the layer's form within 100 s at 100 Pa, and then can't return to the gas within a second. A form that loses an H to a metal, or an acidic one to a bare metallic nitride's N or a metal's adsorbed O (whose hop to the metal is assumed), stays instead unless it's over 0.2 eV uphill in free energy, with that H adsorbed or gone as H₂ at 0.1 Pa, and always where we lack the H's energy. The layer is then taken to be complete, unless heat removes one of its molecules, or takes one over the top of a scission on a metal (other than a β hydrogen's), within a second, which may only thin it, and the precursor then has no rate. Nor has it where a form that wouldn't last crosses such a top, or loses one of two fragments other than H, sooner than it returns to the gas. Otherwise, where no form stays the surface is taken to be clean, though a few molecules may still break there, and where only another form does, whose layer wasn't calculated, the precursor has no rate. A layer is full by our own cut-off on what a further molecule gains, and a missing molecule's site is as it was before the inhibitor came. Further bonds, cross-links and reactions of a molecule's leftover ligands are left out, and only a few sorts of loss were searched. A form that has given off a by-product is assumed not to return, though on a hydroxylated oxide it might, by taking a neighbouring OH's proton.", "the_inhibitor's_fate": {"Ru(0001)": {"r²SCAN+rVV10": ["thins or decomposes", "thins or decomposes", "thins or decomposes"], "rev-vdW-DF2": ["thins or decomposes", "thins or decomposes", "thins or decomposes"], "optB88-vdW": ["thins or decomposes", "thins or decomposes", "thins or decomposes"]}, "SiO₂": {"r²SCAN+rVV10": ["reacts too slowly to stay", "reacts too slowly to stay", "reacts too slowly to stay"], "rev-vdW-DF2": ["reacts too slowly to stay", "reacts too slowly to stay", "reacts too slowly to stay"], "optB88-vdW": ["reacts too slowly to stay", "reacts too slowly to stay", "reacts too slowly to stay"], "HSE06-D3(BJ)": ["reacts too slowly to stay", "reacts too slowly to stay", "reacts too slowly to stay"], "ωB97M-V": ["reacts too slowly to stay", "reacts too slowly to stay", "reacts too slowly to stay"]}}, "log10_of_the_precursor's_uptake_on_Ru(0001)_over_that_on_SiO₂": {"without the inhibitor": {"r²SCAN+rVV10": [0.0, 0.0, 0.0], "rev-vdW-DF2": [0.0, 0.0, 0.1], "optB88-vdW": [0.0, 0.0, 0.0], "spread": [0.0, 0.0, 0.1]}}, "at_250_C": {"the inhibitor": "By r²SCAN+rVV10, on Ru(0001) the inhibitor thins or decomposes, and on SiO₂ it reacts too slowly to stay. On Ru(0001) heat breaks up a better-held molecule of the layer in very roughly 10^-6 s (C₄H₉S* → C₄H₉* + S*, +0.2 eV), though its fragments may rejoin. What that leaves can differ from the calculated gap.", "without the inhibitor": "By r²SCAN+rVV10, on Ru(0001) the precursor binds by 3.0 eV and stays, and is assumed to be taken up at every collision, which is an upper limit, as any barrier on its way in is left out. On SiO₂ the precursor is taken up by reacting (O–H* + AlEt₃ → O–AlEt₂* + C₂H₆), at about 10^4 s⁻¹. Its calculated uptake is within tenfold on the two by all 3 methods. It's over 1 s⁻¹ on both by all 3 methods."}}, "run_times": {"about": "Measured hours of all the calculations that this pair draws on, most of which other records share. A card is a GPU.", "programs": ["dft", "dft", "PET-MAD-S 1.6.0", "dft-python", "simple-dftd3 1.7"], "r²SCAN+rVV10": {"core_hours": 2383.81}, "rev-vdW-DF2": {"core_hours": 248.22}, "optB88-vdW": {"core_hours": 327.15}, "HSE06-D3(BJ)": {"core_hours": 8.21, "card_hours": 0.09}, "ωB97M-V": {"core_hours": 36.06, "card_hours": 0.15}, "searches, and other runs": {"core_hours": 804.58, "card_hours": 0.26}}}